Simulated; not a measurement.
{"formula": "BeAl2O4", "space_group": "Pnma", "property": "the elastic constants, and the bulk, shear and Young's moduli", "method": {"name": "small strains, starting from the crystal as relaxed in vdW-DF2", "program": "VASP 6.6.1", "run_in": "vdW-DF2", "as_run": ["VASP strained the relaxed crystal, in vdW-DF2."], "in_general": "The cell is strained slightly along each independent direction, its atoms are relaxed, and the elastic constants are read from the stresses, in the ground state's own method and magnetic order. The moduli are Hill's means for a dense polycrystal at 0 K. They say how a perfect crystal gives at first, and nothing of when it yields or breaks. Our DFT code, VASP or ABINIT gives the forces and stresses, and our own scripts fit the constants to them. Outside our DFT code they also relax the atoms, and they correct VASP's stress for its cutoff."}, "notes": ["VASP strained the relaxed crystal, in vdW-DF2."], "structure": {"cell": {"a": 9.603, "b": 5.589, "c": 4.502}, "sites": [["Be", "4c", 0.093, 0.25, 0.4352], ["Al", "4a", 0, 0, 0], ["Al", "4c", 0.2741, 0.25, 0.9941], ["O", "4c", 0.0906, 0.25, 0.7879], ["O", "4c", 0.434, 0.25, 0.2411], ["O", "8d", 0.1624, 0.0166, 0.2592]], "relaxed_in": "vdW-DF2", "starting_structure": "a measured one from the Crystallography Open Database"}, "values": {"bulk_modulus_in_GPa": 203, "shear_modulus_in_GPa": 140, "Young's_modulus_in_GPa": 341}, "notes_on_the_results": {"notes": ["Elastic constants in GPa (atoms relaxed under strains of about 1%, x along a and y in the plane of a and b): C₁₁ = 387, C₁₂ = 109, C₁₃ = 87.5, C₂₂ = 413, C₂₃ = 82.3, C₃₃ = 473, C₄₄ = 130, C₅₅ = 131, C₆₆ = 117.", "A polycrystal, by Hill's mean: bulk modulus 203 GPa, shear modulus 140 GPa, Young's modulus 341 GPa, Poisson's ratio 0.22."]}, "run_times": {"this_calculation": ["The learned potential PET-OMat, finite-difference Hessian to precondition DFT's relaxation, 7 runs (28 atoms): 9 to 13 s each on 4 vCPUs (AMD EPYC), summing to 78 s.", "VASP, vdW-DF2 relaxation in a fixed cell for the elastic constants, 7 runs (28 atoms, 80 k-points): from 2.4 min (2 steps) to 4.2 min (3 steps) on 32 vCPUs, summing to 26 min.", "Together these used 14 vCPU-hours."]}}